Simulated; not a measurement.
{"formula": "Bi5Al3Cl12", "space_group": "R-3c", "property": "Bader charges", "method": {"name": "r²SCAN+rVV10, with Bader's analysis of the density", "program": "our DFT code", "known_error": "In our tests on over 100 crystals, our DFT code's and VASP's mean charges of an element differed by 0.01 e in the median, and by about 0.3 e at most, in perchlorates, where our DFT code's match a calculation with all the electrons."}, "notes": ["Sites are numbered by element in the order of the structure's list, and are given only where an element's atoms differ by 0.05 e or more.", "A Bader charge is not an oxidation state: in a salt it's usually smaller, and in an alloy it also counts how the atoms share the space.", "Our own script averages the atoms' charges, and gives any maximum of the density on a bond between two like atoms of a non-metal or metalloid to those atoms.", "The values leave out spin–orbit coupling.", "The remaining notes are on the crystal's structure and ground state.", "Without spin–orbit coupling, the gap in r²SCAN+rVV10 of a compound of Pb, Bi or Po can be far wider than the real one, as it is in PbTe and Bi₂Te₃.", "With spin–orbit coupling a gap in r²SCAN+rVV10 is usually too narrow, so it needn't be nearer the real one than the gap without."], "caution": "The crystal's structure or ground state is in some doubt; see the notes after the results.", "values": {"mean_charges_e": {"Bi": 0.49, "Al": 2.46, "Cl": -0.82}, "charges_of_unlike_sites_e": {"Bi1": 0.62, "Bi2": 0.4}, "mean_basin_volumes_Å3": {"Bi": 34.1, "Al": 4.5, "Cl": 32.6}}, "structure": {"cell": {"a": 11.74, "c": 29.871}, "sites": [["Bi", "12c", 0, 0, 0.1711], ["Bi", "18e", 0.1606, 0, 0.25], ["Al", "18e", 0.5258, 0, 0.25], ["Cl", "36f", 0.0037, 0.4235, 0.1912], ["Cl", "36f", 0.0527, 0.216, 0.4103]], "relaxed_in": "r²SCAN+rVV10", "starting_structure": "a measured one from the Crystallography Open Database"}, "ground_state": {"method": "r²SCAN+rVV10", "program": "our DFT code", "energy_above_hull_meV_per_atom": 16, "magnetic_order": "none"}, "notes_on_the_results": {"notes": ["The basins leave out 3% of the cell, where the density is under 0.001 electrons per bohr³.", "The remaining notes are on the crystal's structure and ground state.", "The ground state's band edges weren't searched for again with spin–orbit coupling, so its gap with that may be too wide."]}, "run_times": {"this_property": ["Our DFT code, r²SCAN+rVV10 single point with Bader charges (40 atoms, 50 k-points): 39 s on 16 vCPUs (AMD EPYC)."]}}